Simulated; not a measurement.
{"formula": "Sc8Fe2Au", "space_group": "C2/m", "property": "Bader charges", "method": {"name": "r²SCAN, with Bader's analysis of the density", "program": "our DFT code", "known_error": "In our tests on over 100 crystals, our DFT code's and VASP's mean charges of an element differed by 0.01 e in the median, and by about 0.3 e at most, in perchlorates, where our DFT code's match a calculation with all the electrons."}, "notes": ["Sites are numbered by element in the order of the structure's list, and are given only where an element's atoms differ by 0.05 e or more.", "A Bader charge is not an oxidation state: in a salt it's usually smaller, and in an alloy it also counts how the atoms share the space.", "Our own script averages the atoms' charges, and gives any maximum of the density on a bond between two like atoms of a non-metal or metalloid to those atoms.", "Electrons between the atoms, as in an electride, count as an atom's unless the density has a maximum there.", "The values leave out spin–orbit coupling.", "The remaining notes are on the crystal's structure and ground state.", "r²SCAN puts the magnetic metals Cr, Fe and Co too low in energy beside many of their compounds, so one that has been made can seem unstable, most of all where that element is among its competing phases.", "r²SCAN can give a metal moments that are too large, or that the real one lacks, and can choose the wrong order."], "values": {"mean_charges_e": {"Sc": 1.17, "Fe": -3.13, "Au": -3.11}, "charges_of_unlike_sites_e": {"Sc1": 1.23, "Sc2": 1.18, "Sc3": 1.14}, "mean_basin_volumes_Å3": {"Sc": 14.8, "Fe": 35.3, "Au": 42.3}}, "structure": {"cell": {"a": 8.017, "b": 12.107, "c": 4.955, "beta": 105.76}, "sites": [["Sc", "4g", 0, 0.234, 0], ["Sc", "4i", 0.3725, 0, 0.1918], ["Sc", "8j", 0.1974, 0.1321, 0.5888], ["Fe", "4h", 0, 0.3151, 0.5], ["Au", "2a", 0, 0, 0]], "relaxed_in": "r²SCAN", "starting_structure": "a calculated one from the Alexandria database"}, "ground_state": {"method": "r²SCAN", "program": "our DFT code", "energy_above_hull_meV_per_atom": 162, "magnetic_order": "antiferromagnetic"}, "run_times": {"this_property": ["Our DFT code, r²SCAN single point with Bader charges (22 atoms, 192 k-points, spin-polarised): 3.0 min on 16 vCPUs (AMD EPYC)."]}}